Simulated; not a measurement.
{"formula": "K2Sb(SO4)F3", "space_group": "P2_12_12_1", "property": "band gap", "method": {"name": "HSE06, without phonons or spin–orbit coupling, but for the values that name the coupling", "program": "dft"}, "notes": ["HSE06's band edges were sought on its k-mesh, at points where the ground state's bands lie at or near their edges, and where its own levels pointed to a narrower gap. So a place that symmetry doesn't fix is usually taken from those bands, and is only rough.", "The change that spin–orbit coupling makes to the gap is from HSE06 made self-consistent with it.", "Coordinates of k are in the reciprocal axes of the conventional cell."], "values": {"band_gap_eV": 6.25, "gap_type": "indirect", "valence_top_at": "zone-boundary point k = (0.5, 0, 0.5)", "conduction_bottom_at": "near k = (0.43, 0.42, 0)", "least_direct_gap_eV": 6.28, "least_direct_gap_at": "zone-boundary point k = (0.5, 0, 0.5)", "band_gap_with_spin_orbit_eV": 6.19, "gap_type_with_spin_orbit": "indirect, but nearly direct", "least_direct_gap_with_spin_orbit_eV": 6.22}, "structure": {"cell": {"a": 5.675, "b": 9.027, "c": 14.023}, "sites": [["K", "4a", 0.004, 0.0007, 0.1886], ["K", "4a", 0.0213, 0.8178, 0.8873], ["Sb", "4a", 0.0295, 0.4432, 0.0236], ["S", "4a", 0.0299, 0.7041, 0.6597], ["O", "4a", 0.0824, 0.62, 0.5694], ["O", "4a", 0.0837, 0.348, 0.8688], ["O", "4a", 0.1351, 0.1184, 0.7824], ["O", "4a", 0.2505, 0.7339, 0.7112], ["F", "4a", 0.0493, 0.5959, 0.1284], ["F", "4a", 0.2128, 0.0781, 0.5355], ["F", "4a", 0.2422, 0.5828, 0.9599]], "relaxed_in": "r²SCAN", "starting_structure": "a measured one from the Crystallography Open Database"}, "ground_state": {"method": "r²SCAN", "program": "dft", "energy_above_hull_meV_per_atom": 0, "band_gap_eV": 5.36, "band_gap_with_spin_orbit_eV": 5.3, "magnetic_order": "none"}, "notes_on_the_results": {"on_the_method": {"known_error": "In our tests on 19 crystals other than halides to which it gave over 6 eV, HSE06 missed the measured gap, mostly an edge of absorption, by 0.65 eV on average, and was usually too narrow."}}, "run_times": {"this_property": ["HSE06 single point with band energies (44 atoms, 8 k-points, bands at 5 k-points): 47 s on 32 vCPUs (AMD EPYC).", "HSE06 single point with band energies (44 atoms, 6 k-points, bands at 2 k-points): 52 s on 16 vCPUs (AMD EPYC).", "HSE06+SOC single point with band energies (44 atoms, 6 k-points, bands at 2 k-points): 3.9 min on 32 vCPUs (AMD EPYC).", "Together these used 2.7 vCPU-hours."]}}